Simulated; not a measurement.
{"formula": "CaMg2(SO4)3", "space_group": "P6_3/m", "property": "Seebeck coefficient against doping and temperature", "of": {"carriers": "holes"}, "method": {"name": "Boltzmann equation at a constant relaxation time, on HSE06's bands with spin–orbit coupling, as our own script fitted them to its levels and r²SCAN's", "program": "The DFT code and BoltzTraP2 26.3.1", "known_error": "In our only tests with gaps over 1 eV in r²SCAN, on three oxides and TiCoSb, whose gaps reach 2.2 eV, it fell short of all 14 measured coefficients, typically by a third."}, "notes": ["BoltzTraP2 interpolated the bands from 30 k-points that symmetry leaves distinct, and misses further points near the edges by about 3 meV.", "Each mass is that of one parabolic band with as many holes and the same conductivity or Seebeck coefficient.", "The values without an axis are for grains of all orientations side by side.", "While one sign of carrier conducts, the coefficient depends on how the relaxation time changes with energy, and not on its length. The second set of values has scattering in proportion to the density of states, which in doped crystals missed measurements by more, nearly always falling short, and sometimes had the wrong sign.", "Doping only moves the Fermi level in the static crystal's bands, which is crude at 10²¹ per cm³. Phonon drag and polarons are left out, and whether the crystal can be so doped or so heated isn't calculated.", "The remaining notes are on the crystal's structure and ground state.", "The gap in r²SCAN is typically 20 to 30% too narrow, by our tests."], "caution": "Some of these results are doubtful; see the notes after them.", "values": {"net_doping_per_cm3": [1e+18, 1e+19, 1e+20, 1e+21], "seebeck_coefficient_microvolt_per_K": {"300 K": [800, 601, 403, 205], "600 K": [864, 666, 468, 270], "900 K": [901, 703, 505, 307]}, "seebeck_coefficient_with_scattering_by_density_of_states_microvolt_per_K": {"300 K": [764, 565, 368, 176], "600 K": [850, 652, 454, 258], "900 K": [902, 704, 505, 309]}, "seebeck_coefficient_by_axis_microvolt_per_K": {"a": {"300 K": [798, 600, 401, 202], "600 K": [855, 656, 458, 260], "900 K": [893, 695, 496, 298]}, "c": {"300 K": [801, 602, 404, 207], "600 K": [872, 673, 475, 278], "900 K": [908, 709, 511, 313]}}, "conductivity_over_relaxation_time_1e18_per_ohm_m_s": {"300 K": [0.0015, 0.015, 0.15, 1.4], "600 K": [0.00089, 0.0089, 0.089, 0.84], "900 K": [0.00065, 0.0065, 0.065, 0.63]}, "conductivity_over_relaxation_time_by_axis_1e18_per_ohm_m_s": {"a": {"300 K": [0.0011, 0.011, 0.1, 0.97], "600 K": [0.00059, 0.0059, 0.058, 0.55], "900 K": [0.00041, 0.0041, 0.041, 0.39]}, "c": {"300 K": [0.0025, 0.025, 0.25, 2.3], "600 K": [0.0015, 0.015, 0.15, 1.4], "900 K": [0.0011, 0.011, 0.11, 1.1]}}, "fermi_level_below_the_valence_band_top_eV": {"300 K": [-0.19, -0.13, -0.07, -0.01], "600 K": [-0.44, -0.32, -0.2, -0.08], "900 K": [-0.7, -0.52, -0.34, -0.16]}, "conductivity_mass_in_electron_masses": {"300 K": [18, 18, 19, 20], "600 K": [32, 32, 32, 33], "900 K": [43, 43, 43, 45]}, "seebeck_mass_in_electron_masses": {"300 K": [11, 11, 11, 10], "600 K": [8.8, 8.8, 8.8, 8.6], "900 K": [7.8, 7.9, 7.8, 7.7]}, "highest_power_factor_over_relaxation_time_1e10_W_per_m_K2_s": {"300 K": 5.9, "600 K": 6.2, "900 K": 5.9}, "doping_at_that_power_factor_per_cm3": {"300 K": 1e+21, "600 K": 1e+21, "900 K": 1e+21}, "seebeck_coefficient_at_that_power_factor_microvolt_per_K": {"300 K": 205, "600 K": 270, "900 K": 307}, "gap_of_these_bands_eV": 7.84}, "structure": {"cell": {"a": 8.323, "c": 7.381}, "sites": [["Ca", "2b", 0, 0, 0], ["Mg", "4f", "1/3", "2/3", 0.0484], ["S", "6h", 0.3624, 0.033, 0.25], ["O", "6h", 0.0441, 0.203, 0.25], ["O", "6h", 0.1254, 0.5235, 0.25], ["O", "12i", 0.1442, 0.7052, 0.5854]], "relaxed_in": "r²SCAN", "starting_structure": "a calculated one from the Materials Project"}, "ground_state": {"method": "r²SCAN", "program": "dft", "energy_above_hull_meV_per_atom": 6, "magnetic_order": "none"}, "notes_on_the_results": {"notes": ["The holes are so heavy that they may hop rather than move in bands, which the calculation assumes.", "The bands are r²SCAN's, corrected by a fit to HSE06's own levels at 33 k-points. Near the edges the fit misses a point that is left out of it by about 4 meV, on average.", "The bands have a gap of 7.84 eV, against a gap of 6.63 eV in r²SCAN with spin–orbit coupling.", "Within 0.3 eV of their top, the valence bands have maxima at M (one valley), at M (3 valleys, 0.03 eV lower), at H (one valley, 0.09 eV lower), at H (2 valleys, 0.11 eV lower) and further off at other points. Valleys with a barrier of under 15 meV between them count as one.", "The highest power factor is sought among the dopings of 10¹⁷ to 10²¹ per cm³ that give the coefficient the carriers' own sign, and leave the Fermi level within 0.5 eV of the gap. At 300, 600 and 900 K it is still rising at one of those limits."]}, "run_times": {"this_property": ["r²SCAN+SOC single point with band energies, 3 runs (36 atoms, 3×3×3 k-mesh): from 15 s (bands at 4 k-points) to 92 s (bands at 51 k-points) on 16 vCPUs (AMD EPYC), summing to 2.3 min.", "Gaussian-process model of a hybrid's correction to the bands, 3 runs: 1 to 2 s each on 4 vCPUs, summing to 4 s.", "HSE06+SOC single point with band energies, 5 runs (36 atoms, 12 k-points, light settings): from 2.1 min to 2.8 min (both of those: bands at 6 k-points) on 32 vCPUs (AMD EPYC), summing to 12 min.", "BoltzTraP2, band interpolation and Boltzmann transport (36 atoms, 19 bands, 30 irreducible k-points): 5 s on 4 vCPUs (AMD EPYC).", "BoltzTraP2, band interpolation and search for valleys (36 atoms, 19 bands, 30 irreducible k-points): 4 s on 4 vCPUs (AMD EPYC).", "Together these used 6.9 vCPU-hours."]}}